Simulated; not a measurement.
{"material": "amorphous Ga₀.₈Si₀.₂O₁.₃₇N₀.₁₅ on GaN", "family": "amorphous insulators on GaN and silicon carbide", "design": {"channel": "GaN", "host": "Ga", "guest": "Si", "share": 0.2, "nitrogen": 0.1}, "what": "one cell of amorphous Ga₀.₈Si₀.₂O₁.₃₇N₀.₁₅", "formula": "Ga40N8O68Si10", "method": "Quenched from the melt with the learned potential PET-MAD, which also gave the vibrations, and relaxed with its cell in r²SCAN (our DFT code). The gap with vibrations is from one snapshot, so its difference from the gap at rest is noisy. A gap is at Γ. It passes over one filled level for every 20 anions, and up to as many empty ones that are spread over fewer than ten atoms. The optical permittivity is from r²SCAN in VASP.", "check_against_measurements": {"summary": "Barriers for holes were compared with 18 photoemission values from three groups, mostly of simple oxides on GaN. A change of insulator within one group's values was 0.63 eV off, against 1.03 eV for predicting no change, but among the metal oxides alone it was hardly better than predicting no change. Barriers for electrons failed the same check (1.6 eV off, no better than no change), and oxynitrides, the interface's own dipole and the other properties are unchecked.", "properties": {"barrier for holes": {"bar": "missed, with an error in a change of 0.63 eV, where 0.5 was allowed and predicting no change gives 1.03", "least_change_taken_as_resolved": "0.65 eV"}}, "failed": {"barrier for electrons": "an error in a change of 1.63 eV, against a bar of 0.50 and 1.60 for predicting no change"}}, "known_limit": "Against 12 measured cases on GaN and SiC, ten of this method's conduction edges were within about 0.8 eV, as often high as low. MgO's was about 3 eV too low, and that of an oxide of Al and Ti 1.5 eV too high. So a change in the barrier for electrons between insulators was no better than predicting none.", "caveats": ["By our own rule, a cell is partly crystallised if its cations' strongest Bragg peak is over half a perfect crystal's. Glassy ones have 0.15 to 0.4 of it, and some lie between.", "The hybrid's gaps of these glasses can miss those of real films by about 2 eV either way. Silica's is 9.9 eV against a measured 8.9 (Afanas'ev and Stesmans, 2000), and MgO's barriers on GaN are 2.3 eV for holes and 0.1 for electrons, against a measured 1.2 and 2.8 (Supardan and colleagues, 2019)."], "quench_ps": 15.3, "partly_crystallised": false, "density_g_cm3": 4.293, "optical_permittivity_zz": 3.155, "gap_ev": {"r2scan": 2.777, "hse06": 3.822, "dielectric_dependent_pbe0": 5.189, "dielectric_dependent_pbe0_with_vibrations": 5.092}, "cations": {"Ga": {"anions_around": 4.3, "median_bond_angstrom": 1.881}, "Si": {"anions_around": 4.0, "median_bond_angstrom": 1.642}}, "largest_force_left_ev_angstrom": 0.064, "structure_from_learned_potential": {"lattice_angstrom": [[11.884, 0.0, 0.0], [0.0, 11.884, 0.0], [0.0, 0.0, 11.884]], "sites_fractional": [["O", 0.654, 0.3001, 0.7327], ["O", 0.4211, 0.6476, 0.0574], ["Si", 0.7057, 0.7729, 0.8923], ["O", 0.7837, 0.5568, 0.1039], ["Ga", 0.1219, 0.0034, 0.1981], ["Si", 0.0678, 0.8097, 0.4685], ["O", 0.0324, 0.224, 0.9393], ["Ga", 0.6756, 0.7278, 0.4524], ["Ga", 0.5314, 0.0145, 0.0053], ["O", 0.9435, 0.7978, 0.4129], ["O", 0.8851, 0.2582, 0.3466], ["O", 0.1936, 0.8618, 0.7922], ["Ga", 0.3626, 0.1593, 0.8805], ["Ga", 0.8809, 0.0244, 0.183], ["O", 0.2725, 0.658, 0.8949], ["Ga", 0.9356, 0.7084, 0.8444], ["O", 0.9007, 0.8133, 0.7392], ["Si", 0.691, 0.1693, 0.1585], ["N", 0.2675, 0.0011, 0.249], ["Ga", 0.6501, 0.9159, 0.2502], ["O", 0.7613, 0.6349, 0.3555], ["O", 0.7878, 0.9528, 0.6143], ["O", 0.7846, 0.1111, 0.8049], ["Ga", 0.0168, 0.0788, 0.9624], ["O", 0.5606, 0.6129, 0.4574], ["O", 0.5494, 0.4693, 0.1838], ["Ga", 0.8565, 0.3498, 0.2219], ["O", 0.9636, 0.409, 0.1339], ["O", 0.3473, 0.4292, 0.0967], ["O", 0.8761, 0.436, 0.9055], ["O", 0.7918, 0.2524, 0.1241], ["Ga", 0.7616, 0.0239, 0.9343], ["Ga", 0.5527, 0.4708, 0.5258], ["O", 0.6373, 0.1893, 0.4458], ["O", 0.7039, 0.4313, 0.5223], ["O", 0.7714, 0.8711, 0.9556], ["Ga", 0.9299, 0.7868, 0.2617], ["Ga", 0.7986, 0.4981, 0.4185], ["O", 0.4532, 0.0132, 0.4425], ["O", 0.2174, 0.4744, 0.7696], ["N", 0.1396, 0.6955, 0.4183], ["O", 0.9467, 0.4842, 0.4118], ["Ga", 0.7637, 0.3342, 0.6294], ["O", 0.7307, 0.41, 0.2954], ["Ga", 0.5273, 0.7614, 0.0848], ["O", 0.8338, 0.4564, 0.6882], ["O", 0.4867, 0.4574, 0.6711], ["O", 0.7615, 0.7278, 0.5773], ["Ga", 0.7388, 0.6597, 0.2015], ["O", 0.6805, 0.8172, 0.7615], ["Ga", 0.2903, 0.6949, 0.4036], ["O", 0.2115, 0.6295, 0.1136], ["Ga", 0.8585, 0.0791, 0.6683], ["O", 0.0934, 0.182, 0.4273], ["Ga", 0.3451, 0.9511, 0.1222], ["Ga", 0.0522, 0.5791, 0.3567], ["O", 0.3349, 0.0902, 0.7478], ["O", 0.388, 0.0716, 0.0078], ["O", 0.9901, 0.912, 0.1963], ["O", 0.8792, 0.0546, 0.0315], ["O", 0.0131, 0.0441, 0.6535], ["N", 0.6063, 0.8522, 0.3867], ["O", 0.1378, 0.4837, 0.2595], ["Ga", 0.2663, 0.4081, 0.9648], ["Ga", 0.3229, 0.78, 0.7714], ["N", 0.5191, 0.9126, 0.1301], ["O", 0.8252, 0.2016, 0.5792], ["Ga", 0.6217, 0.1514, 0.7811], ["Si", 0.3063, 0.1529, 0.63], ["O", 0.523, 0.4053, 0.3821], ["N", 0.3609, 0.5907, 0.3197], ["O", 0.1331, 0.0117, 0.0417], ["Si", 0.7854, 0.8276, 0.6629], ["Si", 0.4925, 0.8817, 0.4654], ["O", 0.2017, 0.2382, 0.6448], ["Ga", 0.1478, 0.876, 0.946], ["Ga", 0.7759, 0.1414, 0.4226], ["Ga", 0.2805, 0.5191, 0.2119], ["N", 0.1152, 0.4691, 0.984], ["O", 0.9837, 0.6454, 0.2194], ["O", 0.6523, 0.1106, 0.0401], ["O", 0.5854, 0.6857, 0.2094], ["Si", 0.2929, 0.6982, 0.0277], ["O", 0.6123, 0.4603, 0.9378], ["O", 0.4082, 0.4614, 0.8852], ["Ga", 0.0547, 0.9039, 0.7233], ["Ga", 0.9941, 0.3572, 0.99], ["O", 0.6021, 0.0089, 0.8671], ["Ga", 0.361, 0.5328, 0.7401], ["Ga", 0.0646, 0.5403, 0.1273], ["O", 0.2552, 0.2741, 0.8879], ["O", 0.5162, 0.8482, 0.5928], ["O", 0.7909, 0.6603, 0.8806], ["Si", 0.5975, 0.3725, 0.2723], ["O", 0.0737, 0.8139, 0.6024], ["N", 0.2796, 0.8367, 0.0335], ["O", 0.9096, 0.0614, 0.4151], ["O", 0.5748, 0.0623, 0.6619], ["O", 0.4397, 0.8586, 0.8245], ["O", 0.3635, 0.8307, 0.4287], ["O", 0.1245, 0.9338, 0.4281], ["O", 0.2542, 0.0543, 0.5435], ["Ga", 0.29, 0.9781, 0.4015], ["Ga", 0.5114, 0.5848, 0.3067], ["Ga", 0.4847, 0.4952, 0.0346], ["O", 0.5918, 0.2477, 0.216], ["Ga", 0.5269, 0.1268, 0.5257], ["O", 0.6042, 0.7189, 0.9598], ["O", 0.5024, 0.2316, 0.8592], ["O", 0.9979, 0.5765, 0.78], ["O", 0.4119, 0.2149, 0.5721], ["N", 0.736, 0.0592, 0.2471], ["O", 0.0211, 0.9542, 0.869], ["O", 0.3439, 0.6659, 0.6732], ["Ga", 0.7537, 0.5216, 0.962], ["Ga", 0.0964, 0.0631, 0.5243], ["O", 0.7807, 0.8121, 0.208], ["O", 0.0106, 0.1225, 0.2242], ["Ga", 0.5401, 0.9193, 0.729], ["Ga", 0.5395, 0.3798, 0.8114], ["Ga", 0.1332, 0.5828, 0.8696], ["Ga", 0.1653, 0.3235, 0.7617], ["Si", 0.9836, 0.1621, 0.3543], ["Si", 0.9322, 0.4532, 0.776], ["O", 0.0168, 0.3519, 0.758], ["O", 0.0587, 0.7235, 0.9324]]}, "structure_after_r2scan": {"lattice_angstrom": [[12.108, -0.033, 0.197], [-0.033, 11.676, -0.029], [0.197, -0.029, 11.685]], "sites_fractional": [["O", 0.6577, 0.3022, 0.7347], ["O", 0.4199, 0.6503, 0.0585], ["Si", 0.7092, 0.7732, 0.8921], ["O", 0.7849, 0.5508, 0.1046], ["Ga", 0.123, 0.0061, 0.1981], ["Si", 0.0682, 0.8101, 0.4709], ["O", 0.0398, 0.2317, 0.9151], ["Ga", 0.6711, 0.7289, 0.4535], ["Ga", 0.5369, 0.0149, 0.0059], ["O", 0.9464, 0.7978, 0.4186], ["O", 0.8788, 0.2597, 0.3416], ["O", 0.2005, 0.8672, 0.7898], ["Ga", 0.3673, 0.1578, 0.8841], ["Ga", 0.8854, 0.0243, 0.1826], ["O", 0.2715, 0.6578, 0.897], ["Ga", 0.9391, 0.713, 0.8423], ["O", 0.8971, 0.8152, 0.7365], ["Si", 0.695, 0.1712, 0.1541], ["N", 0.2653, 0.0081, 0.2494], ["Ga", 0.6511, 0.9179, 0.2492], ["O", 0.7624, 0.6402, 0.3537], ["O", 0.7874, 0.9516, 0.6071], ["O", 0.7852, 0.1119, 0.8002], ["Ga", 0.0239, 0.0843, 0.9583], ["O", 0.5599, 0.6107, 0.4559], ["O", 0.5441, 0.4664, 0.1852], ["Ga", 0.8491, 0.3568, 0.2193], ["O", 0.9662, 0.4052, 0.1363], ["O", 0.3443, 0.4286, 0.0963], ["O", 0.879, 0.4346, 0.9012], ["O", 0.7895, 0.2608, 0.1153], ["Ga", 0.7703, 0.0292, 0.9335], ["Ga", 0.5511, 0.4661, 0.5255], ["O", 0.6362, 0.1909, 0.4437], ["O", 0.7006, 0.4346, 0.5259], ["O", 0.7701, 0.8751, 0.9569], ["Ga", 0.9288, 0.786, 0.2658], ["Ga", 0.7945, 0.5035, 0.4209], ["O", 0.4506, 0.0151, 0.4388], ["O", 0.2202, 0.4607, 0.7841], ["N", 0.1386, 0.6935, 0.4196], ["O", 0.939, 0.4829, 0.4134], ["Ga", 0.7663, 0.3385, 0.6287], ["O", 0.723, 0.4123, 0.2968], ["Ga", 0.5271, 0.7621, 0.0856], ["O", 0.8357, 0.4643, 0.6849], ["O", 0.4856, 0.4537, 0.6716], ["O", 0.7585, 0.7234, 0.5752], ["Ga", 0.7376, 0.661, 0.1989], ["O", 0.6814, 0.8156, 0.7611], ["Ga", 0.2873, 0.6888, 0.4144], ["O", 0.2137, 0.6277, 0.12], ["Ga", 0.8588, 0.0786, 0.6593], ["O", 0.0836, 0.1915, 0.4285], ["Ga", 0.3472, 0.9553, 0.123], ["Ga", 0.0494, 0.5761, 0.3627], ["O", 0.3408, 0.082, 0.7516], ["O", 0.3957, 0.0717, 0.0123], ["O", 0.9928, 0.9112, 0.1942], ["O", 0.8867, 0.0634, 0.0288], ["O", 0.0114, 0.0462, 0.6514], ["N", 0.6043, 0.854, 0.3882], ["O", 0.1365, 0.4781, 0.2649], ["Ga", 0.2665, 0.4109, 0.961], ["Ga", 0.3241, 0.7765, 0.7701], ["N", 0.5208, 0.9148, 0.1334], ["O", 0.8235, 0.2036, 0.5733], ["Ga", 0.6238, 0.15, 0.7785], ["Si", 0.3063, 0.148, 0.6367], ["O", 0.5184, 0.3949, 0.3871], ["N", 0.3595, 0.5847, 0.3264], ["O", 0.1365, 0.0201, 0.038], ["Si", 0.7861, 0.8259, 0.6602], ["Si", 0.4875, 0.882, 0.4648], ["O", 0.1963, 0.223, 0.66], ["Ga", 0.1517, 0.8775, 0.9467], ["Ga", 0.7719, 0.1402, 0.4164], ["Ga", 0.2787, 0.5144, 0.2181], ["N", 0.1151, 0.4705, 0.9863], ["O", 0.9858, 0.6437, 0.2234], ["O", 0.6601, 0.109, 0.0346], ["O", 0.5865, 0.6853, 0.2086], ["Si", 0.2933, 0.6988, 0.0313], ["O", 0.6127, 0.4616, 0.9379], ["O", 0.4117, 0.4627, 0.8853], ["Ga", 0.0628, 0.9092, 0.7225], ["Ga", 0.993, 0.3619, 0.9872], ["O", 0.5999, 0.0064, 0.8621], ["Ga", 0.3575, 0.5243, 0.739], ["Ga", 0.0684, 0.5381, 0.1324], ["O", 0.2573, 0.2662, 0.8991], ["O", 0.5047, 0.8466, 0.5947], ["O", 0.7958, 0.6612, 0.8817], ["Si", 0.594, 0.3696, 0.2735], ["O", 0.0764, 0.8094, 0.6071], ["N", 0.277, 0.8394, 0.0384], ["O", 0.905, 0.0605, 0.4088], ["O", 0.5747, 0.0624, 0.6572], ["O", 0.4419, 0.8456, 0.8276], ["O", 0.3617, 0.8289, 0.4276], ["O", 0.1238, 0.9367, 0.4302], ["O", 0.2541, 0.0527, 0.5447], ["Ga", 0.2895, 0.977, 0.4009], ["Ga", 0.5073, 0.5857, 0.3067], ["Ga", 0.482, 0.4945, 0.0357], ["O", 0.5922, 0.2444, 0.2122], ["Ga", 0.5233, 0.1295, 0.524], ["O", 0.6098, 0.7159, 0.9626], ["O", 0.5036, 0.231, 0.8599], ["O", 0.003, 0.5797, 0.7771], ["O", 0.4075, 0.2163, 0.5752], ["N", 0.7395, 0.0618, 0.2436], ["O", 0.0241, 0.9539, 0.8692], ["O", 0.3331, 0.6576, 0.6685], ["Ga", 0.7536, 0.5194, 0.9598], ["Ga", 0.1018, 0.0743, 0.5258], ["O", 0.7841, 0.8149, 0.2079], ["O", 0.0131, 0.1263, 0.2217], ["Ga", 0.5387, 0.9178, 0.7313], ["Ga", 0.5411, 0.381, 0.8118], ["Ga", 0.1327, 0.584, 0.8697], ["Ga", 0.1496, 0.3033, 0.7836], ["Si", 0.9788, 0.1666, 0.3536], ["Si", 0.9352, 0.4564, 0.7676], ["O", 0.0185, 0.3574, 0.7366], ["O", 0.06, 0.7277, 0.9298]]}, "run_times": ["r²SCAN and HSE06 on the channel's crystal in our DFT code (4 atoms): 11 s on 16 vCPUs (Intel Xeon).", "melt, quench and vibrations of the glass with PET-MAD, 6 runs (126 atoms): 2,310 to 6,948 s each on 4 vCPUs (AMD EPYC).", "r²SCAN relaxation of the glass in our DFT code, 6 runs (126 atoms): 260 to 411 s each on 16 vCPUs (Intel Xeon).", "levels of the glass in our DFT code, once with HSE06 and twice with dielectric-dependent PBE0, 6 runs (126 atoms): 639 to 1,216 s each on 16 vCPUs (Intel Xeon).", "melt and quench of the insulator on the channel with PET-MAD, 10 runs (303 atoms): 795 to 1,922 s each on 16 vCPUs (AMD EPYC, Intel Xeon).", "r²SCAN relaxation of the stack in our DFT code, 10 runs (393 atoms): 368 to 1,239 s each on 16 vCPUs (Intel Xeon)."]}